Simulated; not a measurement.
{"material": "I4/mmm NbPd₃(001) on Pm-3m HoHg(100)", "family": "joints between two conductors", "design": {"substrate": "HoHg", "film": "NbPd3", "fit": 1}, "method": "One abrupt interface between two stoichiometric slabs in vacuum, at 0 K, with the film strained to the substrate. Indices are on the axes of each space group's standard setting. Each crystal was relaxed beforehand in r²SCAN+rVV10 in VASP. The learned potential PET-MAD ranked its faces and endings, and with D3 chose the arrangement, and but for magnetic metals and some other magnets set the film's thinning and inner displacements and each slab's far face, which DFT holds as they are. r²SCAN+rVV10 in our DFT code (PAW, 480 eV, dipole correction) relaxed up to 6 Å on each side of the interface, and the same atoms of each slab alone, for up to three pairs of endings. The values are those of the pair with the highest work of separation less the cost of its two cuts, which is the potential's less what the bare slabs gain in DFT.", "check_against_measurements": {"summary": "The works were compared with published values for 30 pairs. The 6 pairs of solid elements, whose values rest on estimated surface energies, were 0.27 J/m² off (root mean square), but the 24 of a metal on a carbide, nitride or boride, mostly measured as liquid drops and then raised by 28% (the median by which the solid metals' calculated surface energies exceed their liquids' measured surface tensions), were 1.3 J/m² too high on average, and their differences hardly beat predicting none (1.15 against 1.26 J/m²). The work functions of 41 faces, nearly all of elements, were 0.31 eV off, and 0.11 eV too low on average. Works between other compounds, and the distance, are unchecked. About a fifth of the library was added after this comparison: most of its magnets, ordered alloys and semimetals, every crystal of over 24 atoms, and those with Pr, Nd or a noble gas.", "properties": {"work of separation": {"bar": "missed, with an error in a change of 1.18 J/m², against a bar of 0.45 and 1.44 for predicting no change", "least_change_taken_as_resolved": "1.45 J/m²"}, "contact potential": {"bar": "missed, with an error in a change of 0.41 eV, against a bar of 0.30 and 0.82 for predicting no change", "least_change_taken_as_resolved": "0.45 eV"}}}, "known_limit": "Where our DFT code holds a lanthanide's 4f shell in the core, it uses pslibrary's PAW files with an added f projector. That projector was set by agreement with VASP, so a repeat in VASP isn't wholly independent.", "warnings": ["The 4f electrons of Ho are held in the core, as for a trivalent atom, by pslibrary's PAW files with an added f projector that was set by agreement with VASP.", "Nothing tests how far the two crystals would react in time, or whether this interface could be grown. Other faces, endings or oxygen contents can give very different values."], "substrate": {"formula": "HoHg", "space_group": "Pm-3m", "lattice_lengths_A": [3.66, 3.66, 3.66], "face": "(100)", "cells_in_the_ending": 1, "outer_planes_before_relaxing": "Ho, Hg at 1.8 Å", "on_the_relaxed_bare_face": "each element's outermost atom lies at a depth of 0.0 Å for Ho and 1.5 Å for Hg", "bare_work_function_eV": 3.4}, "film": {"formula": "NbPd3", "space_group": "I4/mmm", "lattice_lengths_A": [3.896, 3.896, 7.995], "face": "(001)", "cells_in_the_ending": 1, "outer_planes_before_relaxing": "Pd₂, NbPd at 2.0 Å", "on_the_relaxed_bare_face": "each element's outermost atom lies at a depth of 0.0 Å for Pd and 1.9 Å for Nb", "note": "The lattice lengths are the unstrained crystal's, and the bare levels the strained film's.", "bare_work_function_eV": 4.38}, "fit": "8 cells of NbPd₃(001) on 9 of HoHg(100), with [1-10] along [010], in 120.6 Å² and 168 atoms; the film is strained by −0.4% and −0.4% in the plane and +0.5% along its normal", "values": {"work_of_separation_J_per_m2": 3.66, "shortest_distance_across_A": 2.56, "contact_potential_eV": 0.98}, "standard_errors": {"work_of_separation_J_per_m2": 0.19, "contact_potential_eV": 0.21, "shortest_distance_across_A": 0.06}, "definitions": {"work_of_separation_J_per_m2": "The energy to part the interface into two relaxed slabs, with the film still strained.", "shortest_distance_across_A": "The shortest distance between an atom of the substrate and one of the film.", "contact_potential_eV": "The film's work function less the substrate's, on the bare faces that join.", "standard_errors": "Rough allowances for tied endings, a field in a slab, charge in r²SCAN's bands or a semimetal's gap on the k-mesh. They aren't statistical, and leave out the method's own error."}, "search": ["the learned potential PET-MAD, with D3's dispersion, relaxed 32 placings of 4 pairs of endings, and has a work of separation of 3.54 J/m² for this one", "HoHg ends, before relaxing and in one cell of its face, in Ho, Hg at 1.8 Å", "NbPd₃ ends, before relaxing and in one cell of its face, in Pd₂, NbPd at 2.0 Å", "the potential has no spin, and was given Y in place of Ho"], "other_endings": ["in the same DFT with NbPd₃ ending in NbPd, Pd₂ at 2.0 Å, which ranks 0.39 J/m² behind: contact potential +1.41 eV and work of separation 3.27 J/m², with a bare work function of 4.81 eV for NbPd₃ and Pd–Ho nearest across (its joined cell's furthest atom, of Pd, moved 0.48 Å)", "in the same DFT with HoHg ending in Hg, Ho at 1.8 Å and NbPd₃ ending in NbPd, Pd₂ at 2.0 Å, which ranks 1.02 J/m² behind: contact potential +0.43 eV and work of separation 2.72 J/m², with a bare work function of 4.38 eV for HoHg, a bare work function of 4.81 eV for NbPd₃ and Pd–Hg nearest across (its joined cell's furthest atom, of Ho, moved 1.29 Å; less sure, for a rearranged joined cell)", "another pair of endings ties with the first, in this ranking or in the potential's alone, so its values could have come first"], "bonding": "shortest distance across 2.56 Å (Pd–Ho, the film's atom first); contacts within 1.17 times their covalent radii and 0.7 Å of both atoms' shortest: Pd–Ho 23.2 per nm² at 2.56–3.26 Å", "structure": {"cell_A": [[10.98, 0.0, 0.0], [0.0, 10.98, 0.0], [0.0, 0.0, 38.4]], "symbols": "Hg Ho Hg Ho Hg Ho Hg Ho Hg Ho Hg Ho Hg Ho Hg Ho Hg Ho Hg Ho Hg Ho Hg Ho Hg Ho Hg Ho Hg Ho Hg Ho Hg Ho Hg Ho Hg Ho Hg Ho Hg Ho Hg Ho Hg Ho Hg Ho Hg Ho Hg Ho Hg Ho Hg Ho Hg Ho Hg Ho Hg Ho Hg Ho Hg Ho Hg Ho Hg Ho Hg Ho Nb Pd Pd Pd Nb Pd Pd Pd Nb Pd Pd Pd Nb Pd Pd Pd Nb Pd Pd Pd Nb Pd Pd Pd Nb Pd Pd Pd Nb Pd Pd Pd Nb Pd Pd Pd Nb Pd Pd Pd Nb Pd Pd Pd Nb Pd Pd Pd Nb Pd Pd Pd Nb Pd Pd Pd Nb Pd Pd Pd Nb Pd Pd Pd Nb Pd Pd Pd Nb Pd Pd Pd Nb Pd Pd Pd Nb Pd Pd Pd Nb Pd Pd Pd Nb Pd Pd Pd Nb Pd Pd Pd Nb Pd Pd Pd", "substrate_atoms": 72, "positions_from_the_learned_potential_A": [[1.83, 1.82, 6.65], [10.98, 10.98, 8.33], [1.83, 1.84, 10.22], [0.0, 0.0, 12.1], [1.83, 1.83, 13.93], [10.98, 10.96, 15.79], [1.81, 1.84, 17.59], [0.0, 0.1, 19.55], [1.83, 5.48, 6.65], [10.98, 3.66, 8.33], [1.83, 5.5, 10.22], [0.0, 3.66, 12.1], [1.83, 5.49, 13.93], [10.98, 3.66, 15.75], [1.8, 5.48, 17.66], [0.0, 3.61, 19.51], [1.83, 9.14, 6.65], [10.98, 7.32, 8.33], [1.83, 9.16, 10.22], [0.0, 7.32, 12.1], [1.83, 9.15, 13.93], [10.98, 7.31, 15.8], [1.82, 9.16, 17.69], [0.0, 7.37, 19.55], [5.49, 1.82, 6.65], [3.66, 10.98, 8.33], [5.49, 1.84, 10.22], [3.66, 0.0, 12.1], [5.49, 1.83, 13.93], [3.67, 10.97, 15.8], [5.49, 1.82, 17.7], [3.53, 0.07, 19.53], [5.49, 5.48, 6.65], [3.66, 3.66, 8.33], [5.49, 5.5, 10.22], [3.66, 3.66, 12.1], [5.49, 5.49, 13.93], [3.67, 3.66, 15.81], [5.49, 5.45, 17.76], [3.57, 3.58, 19.56], [5.49, 9.14, 6.65], [3.66, 7.32, 8.33], [5.49, 9.16, 10.22], [3.66, 7.32, 12.1], [5.49, 9.15, 13.93], [3.67, 7.31, 15.82], [5.49, 9.16, 17.77], [3.58, 7.25, 19.51], [9.15, 1.82, 6.65], [7.32, 10.98, 8.33], [9.15, 1.84, 10.22], [7.32, 0.0, 12.1], [9.15, 1.83, 13.93], [7.31, 10.97, 15.8], [9.17, 1.84, 17.59], [7.44, 0.07, 19.53], [9.15, 5.48, 6.65], [7.32, 3.66, 8.33], [9.15, 5.5, 10.22], [7.32, 3.66, 12.1], [9.15, 5.49, 13.93], [7.31, 3.66, 15.8], [9.18, 5.47, 17.66], [7.41, 3.58, 19.55], [9.15, 9.14, 6.65], [7.32, 7.32, 8.33], [9.15, 9.16, 10.22], [7.32, 7.32, 12.1], [9.15, 9.15, 13.93], [7.31, 7.32, 15.82], [9.16, 9.16, 17.69], [7.41, 7.24, 19.51], [5.51, 0.55, 31.7], [5.5, 3.3, 31.75], [4.13, 1.92, 29.77], [6.88, 1.92, 29.77], [5.5, 3.29, 27.72], [5.5, 0.55, 27.76], [6.9, 1.93, 25.72], [4.11, 1.93, 25.72], [5.5, 0.57, 23.78], [5.5, 3.29, 23.72], [4.17, 1.91, 21.73], [6.84, 1.92, 21.74], [0.02, 0.55, 31.7], [0.01, 3.3, 31.75], [9.62, 1.92, 29.77], [1.39, 1.92, 29.77], [0.01, 3.29, 27.72], [0.01, 0.55, 27.76], [1.37, 1.93, 25.66], [9.64, 1.93, 25.67], [0.01, 0.56, 23.56], [0.01, 3.27, 23.43], [9.55, 1.9, 21.42], [1.46, 1.9, 21.42], [2.76, 8.79, 31.7], [2.76, 0.55, 31.75], [1.39, 10.16, 29.77], [4.13, 10.16, 29.77], [2.76, 0.55, 27.72], [2.76, 8.78, 27.76], [4.1, 10.19, 25.76], [1.37, 10.18, 25.72], [2.72, 8.82, 23.82], [2.71, 0.58, 23.62], [1.43, 10.09, 21.65], [4.17, 10.08, 21.89], [5.51, 6.04, 31.7], [5.5, 8.79, 31.75], [4.13, 7.41, 29.77], [6.88, 7.41, 29.77], [5.5, 8.78, 27.72], [5.5, 6.04, 27.76], [6.9, 7.41, 25.78], [4.11, 7.41, 25.78], [5.5, 6.01, 23.9], [5.5, 8.81, 23.89], [4.18, 7.42, 22.03], [6.83, 7.42, 22.04], [8.25, 8.79, 31.7], [8.25, 0.55, 31.75], [6.88, 10.16, 29.77], [9.62, 10.16, 29.77], [8.25, 0.55, 27.72], [8.25, 8.78, 27.76], [9.64, 10.18, 25.72], [6.9, 10.19, 25.76], [8.28, 8.82, 23.83], [8.29, 0.58, 23.62], [6.84, 10.08, 21.9], [9.57, 10.09, 21.65], [0.02, 6.04, 31.7], [0.01, 8.79, 31.75], [9.62, 7.41, 29.77], [1.39, 7.41, 29.77], [0.01, 8.78, 27.72], [0.01, 6.04, 27.76], [1.37, 7.41, 25.74], [9.64, 7.41, 25.74], [0.01, 6.0, 23.69], [0.01, 8.81, 23.68], [9.54, 7.43, 21.83], [1.46, 7.43, 21.82], [2.76, 3.3, 31.7], [2.76, 6.04, 31.75], [1.39, 4.67, 29.77], [4.13, 4.67, 29.77], [2.76, 6.04, 27.72], [2.76, 3.29, 27.76], [4.11, 4.64, 25.75], [1.36, 4.64, 25.71], [2.73, 3.29, 23.65], [2.72, 6.0, 23.76], [1.46, 4.74, 21.58], [4.17, 4.76, 21.83], [8.25, 3.3, 31.7], [8.25, 6.04, 31.75], [6.88, 4.67, 29.77], [9.62, 4.67, 29.77], [8.25, 6.04, 27.72], [8.25, 3.29, 27.76], [9.64, 4.64, 25.71], [6.89, 4.64, 25.76], [8.28, 3.29, 23.65], [8.28, 6.0, 23.77], [6.84, 4.75, 21.83], [9.54, 4.75, 21.59]], "relaxed_positions_A": [[1.83, 1.82, 6.65], [10.98, 10.98, 8.33], [1.83, 1.84, 10.22], [0.0, 0.0, 12.1], [1.83, 1.83, 13.93], [10.98, 10.95, 15.7], [1.81, 1.85, 17.39], [0.0, 0.14, 19.44], [1.83, 5.48, 6.65], [10.98, 3.66, 8.33], [1.83, 5.5, 10.22], [0.0, 3.66, 12.1], [1.83, 5.49, 13.93], [10.98, 3.66, 15.67], [1.78, 5.46, 17.48], [0.0, 3.61, 19.4], [1.83, 9.14, 6.65], [10.98, 7.32, 8.33], [1.83, 9.16, 10.22], [0.0, 7.32, 12.1], [1.83, 9.15, 13.93], [10.98, 7.32, 15.71], [1.85, 9.15, 17.48], [0.0, 7.41, 19.4], [5.49, 1.82, 6.65], [3.66, 10.98, 8.33], [5.49, 1.84, 10.22], [3.66, 0.0, 12.1], [5.49, 1.83, 13.93], [3.67, 10.98, 15.72], [5.49, 1.81, 17.53], [3.51, 0.08, 19.39], [5.49, 5.48, 6.65], [3.66, 3.66, 8.33], [5.49, 5.5, 10.22], [3.66, 3.66, 12.1], [5.49, 5.49, 13.93], [3.68, 3.67, 15.72], [5.49, 5.46, 17.57], [3.54, 3.57, 19.43], [5.49, 9.14, 6.65], [3.66, 7.32, 8.33], [5.49, 9.16, 10.22], [3.66, 7.32, 12.1], [5.49, 9.15, 13.93], [3.67, 7.31, 15.74], [5.49, 9.17, 17.6], [3.55, 7.21, 19.38], [9.15, 1.82, 6.65], [7.32, 10.98, 8.33], [9.15, 1.84, 10.22], [7.32, 0.0, 12.1], [9.15, 1.83, 13.93], [7.31, 10.98, 15.72], [9.17, 1.85, 17.4], [7.48, 0.08, 19.39], [9.15, 5.48, 6.65], [7.32, 3.66, 8.33], [9.15, 5.5, 10.22], [7.32, 3.66, 12.1], [9.15, 5.49, 13.93], [7.3, 3.67, 15.72], [9.21, 5.46, 17.49], [7.43, 3.57, 19.43], [9.15, 9.14, 6.65], [7.32, 7.32, 8.33], [9.15, 9.16, 10.22], [7.32, 7.32, 12.1], [9.15, 9.15, 13.93], [7.31, 7.31, 15.74], [9.14, 9.15, 17.49], [7.43, 7.21, 19.38], [5.51, 0.56, 31.52], [5.5, 3.31, 31.57], [4.13, 1.93, 29.59], [6.88, 1.93, 29.59], [5.5, 3.3, 27.54], [5.5, 0.56, 27.58], [6.89, 1.94, 25.56], [4.11, 1.94, 25.56], [5.5, 0.57, 23.61], [5.5, 3.3, 23.56], [4.17, 1.92, 21.56], [6.84, 1.92, 21.56], [0.02, 0.56, 31.52], [0.01, 3.31, 31.57], [9.62, 1.93, 29.59], [1.39, 1.93, 29.59], [0.01, 3.3, 27.54], [0.01, 0.56, 27.58], [1.37, 1.94, 25.51], [9.64, 1.94, 25.52], [0.01, 0.57, 23.4], [0.01, 3.29, 23.31], [9.55, 1.9, 21.27], [1.45, 1.9, 21.27], [2.76, 8.8, 31.52], [2.76, 0.56, 31.57], [1.39, 10.17, 29.59], [4.13, 10.17, 29.59], [2.76, 0.56, 27.54], [2.76, 8.8, 27.58], [4.11, 10.2, 25.6], [1.37, 10.19, 25.56], [2.73, 8.82, 23.65], [2.72, 0.58, 23.48], [1.43, 10.1, 21.47], [4.16, 10.1, 21.72], [5.51, 6.05, 31.52], [5.5, 8.8, 31.57], [4.13, 7.42, 29.59], [6.88, 7.42, 29.59], [5.5, 8.79, 27.54], [5.5, 6.05, 27.58], [6.9, 7.42, 25.61], [4.11, 7.42, 25.61], [5.5, 6.02, 23.72], [5.5, 8.82, 23.72], [4.17, 7.43, 21.85], [6.84, 7.43, 21.86], [8.25, 8.8, 31.52], [8.25, 0.56, 31.57], [6.88, 10.17, 29.59], [9.62, 10.17, 29.59], [8.25, 0.56, 27.54], [8.25, 8.8, 27.58], [9.64, 10.19, 25.56], [6.9, 10.2, 25.6], [8.28, 8.82, 23.65], [8.29, 0.58, 23.49], [6.84, 10.1, 21.73], [9.57, 10.1, 21.48], [0.02, 6.05, 31.52], [0.01, 8.8, 31.57], [9.62, 7.42, 29.59], [1.39, 7.42, 29.59], [0.01, 8.79, 27.54], [0.01, 6.05, 27.58], [1.37, 7.42, 25.57], [9.64, 7.42, 25.58], [0.01, 6.02, 23.52], [0.01, 8.81, 23.53], [9.55, 7.44, 21.65], [1.45, 7.44, 21.64], [2.76, 3.31, 31.52], [2.76, 6.05, 31.57], [1.39, 4.68, 29.59], [4.13, 4.68, 29.59], [2.76, 6.05, 27.54], [2.76, 3.31, 27.58], [4.11, 4.65, 25.59], [1.36, 4.65, 25.55], [2.73, 3.3, 23.48], [2.72, 6.01, 23.6], [1.47, 4.76, 21.41], [4.18, 4.76, 21.65], [8.25, 3.31, 31.52], [8.25, 6.05, 31.57], [6.88, 4.68, 29.59], [9.62, 4.68, 29.59], [8.25, 6.05, 27.54], [8.25, 3.31, 27.58], [9.64, 4.65, 25.55], [6.89, 4.65, 25.59], [8.28, 3.3, 23.48], [8.28, 6.01, 23.6], [6.83, 4.76, 21.65], [9.53, 4.76, 21.41]], "largest_force_eV_per_A": 0.017}, "run_times": ["structure search with the learned potential PET-MAD and D3 (168 atoms): 319 s on 16 vCPUs (AMD EPYC).", "r²SCAN+rVV10 relaxation of a slab in our DFT code, 5 runs (96 to 168 atoms): 74 to 1,027 s each on 16 vCPUs (AMD EPYC, Intel Xeon).", "r²SCAN+rVV10 single point of a slab in our DFT code, 3 runs (168 atoms): 438 to 726 s each on 60 vCPUs (Intel Xeon).", "r²SCAN+rVV10 relaxation of a slab in our DFT code (72 atoms): 640 s on 16 vCPUs (Intel Xeon).", "r²SCAN+rVV10 single point of a slab in our DFT code, 2 runs (72 atoms): 567 to 882 s each on 16 vCPUs (AMD EPYC, Intel Xeon).", "r²SCAN+rVV10 single point of a slab in our DFT code, 2 runs (96 atoms): 73 to 203 s each on 16 vCPUs (AMD EPYC).", "r²SCAN+rVV10 relaxation of a slab in our DFT code (72 atoms): 148 s on 16 vCPUs (AMD EPYC)."]}